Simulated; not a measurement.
{"formula": "Y3Mg2Ga", "space_group": "P-3m1", "property": "orbital make-up of the electronic states", "method": {"name": "r²SCAN, with Löwdin's projections of the states", "program": "our DFT code", "known_error": "In our tests on 61 crystals, our DFT code and VASP agreed within 0.05 eV on a centre and 1 point on a share nine times in ten, but another choice of orbitals often changes a share by 10 to 60% of itself, and typically moves a centre by 0.1 eV, or by 0.3 for an early metal's d and 0.7 for a metal's p."}, "notes": ["Our DFT code projects the states on free atoms' orbitals, made orthogonal by Löwdin's method, and our own script averages over energy, so counts and shares are approximate.", "A shell's centre is the mean energy of the middle 80% of its filled states, over all its element's atoms, and its marks are the means around their 10% and 90% points. Its count includes its share of the bonds, so a formally empty shell has one too.", "Energies are from the Fermi level, and states are counted down to −17 eV. A shell may have gaps between its marks, so its centre is a mean and needn't be a level. Weight in a distant band can pull a mark far out, and the centre too.", "Densities of states are of both spins, and are converged to about 5%, except beside narrow peaks and in dips. Those at the Fermi level are averaged over about 0.1 eV, so beside a steep edge they take in its tail.", "The rest of the states lies in shells that aren't named, such as most elements' outer s, or in no orbital, as between the atoms. Most metals' empty p shells aren't projected on, so their neighbours' counts and shares take in part of that weight.", "The d shell of Y is wide enough to take in part of the neighbours' states, so its weight in the filled states and at the Fermi level can be too high."], "values": {"filled_shells": {"Y 4d": {"electrons_per_atom": 2.3, "centre_eV": -1.3, "lower_mark_eV": -3.7, "upper_mark_eV": -0.2}, "Ga 4s": {"electrons_per_atom": 1.3, "centre_eV": -6.15, "lower_mark_eV": -6.8, "upper_mark_eV": -4.1}, "Ga 4p": {"electrons_per_atom": 2.7, "centre_eV": -1.73, "lower_mark_eV": -3.6, "upper_mark_eV": -0.6}}, "states_at_the_fermi_level_per_eV_per_atom": 0.81, "mean_states_per_eV_per_atom_in_ranges_from_the_fermi_level": {"−1.5 to 0 eV": 0.77, "−0.3 to 0 eV": 1.04, "0 to 0.3 eV": 0.66, "0 to 1.5 eV": 0.74}, "shares_at_the_fermi_level_percent": {"Y 4d": 77, "Ga 4p": 6, "the rest": 16}, "states_at_the_fermi_level_per_eV_per_atom_of_its_element": {"Y 4d": 1.25, "Ga 4s": 0.02, "Ga 4p": 0.31}}, "structure": {"cell": {"a": 5.245, "c": 6.453}, "sites": [["Y", "1a", 0, 0, 0], ["Y", "2d", "1/3", "2/3", 0.3475], ["Mg", "2d", "1/3", "2/3", 0.8537], ["Ga", "1b", 0, 0, 0.5]], "relaxed_in": "r²SCAN", "starting_structure": "a calculated one from the Alexandria database"}, "ground_state": {"method": "r²SCAN", "program": "our DFT code", "energy_above_hull_meV_per_atom": 44, "magnetic_order": "none"}, "notes_on_the_results": {"notes": ["Within 1.5 eV of the Fermi level the density of states, per eV and atom and averaged over about 0.1 eV, is highest (1.22) at +1.20 eV. Within 1.5 eV of the Fermi level it is lowest (0.42) at +0.75 eV."]}, "run_times": {"this_property": ["Our DFT code, r²SCAN single point with density of states (6 atoms, 384 k-points, 2,250-point k-mesh for the density of states): 11 s on 16 vCPUs (AMD EPYC)."]}}